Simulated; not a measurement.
{"formula": "Co2Si", "space_group": "Pbcm", "property": "magnetocrystalline anisotropy and orbital moments", "method": {"name": "r²SCAN with spin–orbit coupling, in the projected form, by second variation, summed by tetrahedra, without the spins' canting", "program": "dft", "known_error": "On 20 ferromagnetic metals in our tests, given their measured structures and orders, it had the measured easy direction for 16 and the anisotropy constant within a factor of two for 10, but another order can reverse its sign. r²SCAN has no unique form for spins that can tilt. On 60 random magnets with small cells, in the DFT code but with smearing, older PAW data and coarser k-meshes, the spin–orbit part in its multicollinear form, which we trust less, differed from the projected form's by a median of 21%, and had the other sign for 6."}, "notes": ["These values belong to the calculated collinear order, which may well not be the real one, and another order would have others.", "The remaining notes are on the crystal's structure and ground state.", "r²SCAN puts the magnetic metals Cr, Fe and Co too low in energy beside many of their compounds, so one that has been made can seem unstable, most of all where that element is among its competing phases.", "r²SCAN can give a metal moments that are too large, or that the real one lacks, and can choose the wrong order."], "values": {"anisotropy_constant_MJ_per_m3": 0.14, "anisotropy_energy_meV_per_magnetic_atom": 0.014, "easy_axis": "c", "hard_axis": "a", "direction_is_clear_of_the_k_point_error": true, "orbital_moments_μB": {"spins along c": {"Co1": 0.048, "Co2": 0.032}, "spins along b": {"Co1": 0.049, "Co2": 0.041}}}, "structure": {"cell": {"a": 4.224, "b": 6.617, "c": 4.674}, "sites": [["Co", "4c", 0.1842, 0.25, 0], ["Co", "4d", 0.3343, 0.6003, 0.25], ["Si", "4d", 0.1878, 0.9401, 0.25]], "relaxed_in": "r²SCAN", "starting_structure": "a calculated one from the Alexandria database"}, "ground_state": {"method": "r²SCAN", "program": "dft", "energy_above_hull_meV_per_atom": 73, "magnetic_order": "antiferromagnetic"}, "notes_on_the_results": {"notes": ["In the calculated order, spins are parallel out to 2.55 Å, and opposed in half of the Co1–Co2 pairs at 2.67 Å and in none of the Co2–Co2 pairs at 3.03 Å. An element's sites are numbered as they come in the structure. The real crystal's pattern can be another.", "Spin–orbit coupling is added to the collinear state by second variation. In r²SCAN the spin moments within atomic spheres are Co1 ±1.34, Co2 ±1.13 μB.", "The easiest direction is c. Spins along b cost 0.0142 meV per magnetic atom more, and along a, the hardest, 0.0848. The barrier between the first two is K = 0.140 MJ/m³, to within about 0.029 from the k-points and how they are summed.", "In meV per magnetic atom, the energy along b less that along c is made of +0.0020 from spin–orbit coupling in second variation with smearing, +0.0059 from removing the smearing and +0.0063 from the dipolar fields between the atoms (without a sample's shape). Half the change in each element's spin–orbit energy is Co +0.0021, Si −0.0002. That splits what two elements cause together equally between them, and would add up to the first part if second order were exact. The shares leave out what removing the smearing adds, so they are at best a rough guide to which element causes the anisotropy.", "Orbital moments are means over a site's atoms, projected on orthogonalised (Löwdin) atomic orbitals, in second variation, and positive where parallel to the atom's spin.", "The dipolar part is summed over the spin density of the run without spin–orbit coupling. It leaves out each atom's field on itself, taking an atom to be all the points that lie nearest to it. With touching spheres as the atoms, it would be +0.0064 meV per magnetic atom, in place of +0.0063.", "In its projected form, r²SCAN sees the spin density only along the direction that is being tested, so a tilt of the spins away from that direction has no exchange field. Symmetry lets the spins cant when they lie along some of these directions. The projected form leaves out the energy of that canting, which can exceed the whole anisotropy, and reverse its sign.", "The finest k-mesh has 1,536 points. The directions' energies are summed on it by tetrahedra, which have no smearing but converge more slowly with the k-mesh. The density, the spin and orbital moments and the elements' shares have a Gaussian smearing of 0.1 eV. The PAW data and the cutoff, of 561 eV, are the defaults of the DFT code.", "The anisotropy is for 0 K, and includes the dipolar energy. We haven't tested the orbital moments against measurements. The anisotropy belongs to the distorted crystal, and can be quite different in space group P6_3/mmc, with which the relaxation began.", "The remaining notes are on the crystal's structure and ground state.", "The crystal's relaxation began in space group P6_3/mmc with 6 atoms in the primitive cell, and didn't keep that symmetry.", "Another structure of this formula, a measured one (COD 9009209) in space group Pnma, lies 69 meV per atom below the crystal."]}, "run_times": {"this_property": ["r²SCAN single point (24 atoms, 192 k-points, spin-polarised): 91 s on 8 vCPUs (Intel Xeon).", "NumPy and SciPy, dipolar sum over the spin density: 14 s on 8 vCPUs (Intel Xeon).", "r²SCAN single point with force-theorem magnetic anisotropy, continued from the converged state (24 atoms, 192 k-points, 1,536-point k-mesh for the non-self-consistent bands, spin-polarised): 22 min on 8 vCPUs (Intel Xeon).", "Together these used 3.1 vCPU-hours."]}}